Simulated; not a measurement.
{"formula": "La4Bi2O9", "space_group": "P1", "property": "point defect", "of": {"defect": "O vacancy", "site": ["O", "1a", 0.1668, 0.598, 0.5796]}, "method": {"name": "HSE06 supercell at one k-point, with the atoms held where r²SCAN left them after a search in PBEsol, and corrected for its size", "program": "VASP 6.6.1, with our DFT code for the band gap and the permittivities, and pydefect 0.10.1 for the correction", "known_error": "Seven anion vacancies' levels were 0.5 eV from measured ones on average."}, "notes": ["Only the nearest neighbours are listed, so longer bonds may be left out.", "In such a compound of Bi, HSE06's gap may be too wide as well as too narrow, and the levels' depths err with it.", "The remaining notes are on the crystal's structure and ground state.", "With spin–orbit coupling a gap in r²SCAN is usually too narrow, so it needn't be nearer the real one than the gap without."], "caution": "Some of these results are doubtful; see the notes after them.", "values": {"host_band_gap_eV": 3.61, "stable_charges": null, "transition_levels": [{"charges": "+2/-2", "above_valence_band_eV": null, "below_conduction_band_eV": null}]}, "structure": {"cell": {"a": 5.815, "b": 5.842, "c": 9.325, "alpha": 108.78, "beta": 93.94, "gamma": 92.45}, "sites": [["La", "1a", 0, 0, 0], ["La", "1a", 0.0092, 0.3597, 0.723], ["La", "1a", 0.0465, 0.6783, 0.3611], ["La", "1a", 0.5638, 0.4941, 0.0176], ["Bi", "1a", 0.4609, 0.8434, 0.7441], ["Bi", "1a", 0.6219, 0.0811, 0.3179], ["O", "1a", 0.1668, 0.598, 0.5796], ["O", "1a", 0.2702, 0.1703, 0.8591], ["O", "1a", 0.2928, 0.7077, 0.9003], ["O", "1a", 0.3832, 0.7468, 0.2599], ["O", "1a", 0.7608, 0.6578, 0.844], ["O", "1a", 0.7666, 0.1747, 0.8648], ["O", "1a", 0.8241, 0.8332, 0.1748], ["O", "1a", 0.837, 0.3302, 0.2028], ["O", "1a", 0.8519, 0.0498, 0.4926]], "relaxed_in": "r²SCAN", "starting_structure": "a calculated one from the Materials Project"}, "ground_state": {"method": "r²SCAN", "program": "our DFT code", "energy_above_hull_meV_per_atom": 96, "magnetic_order": "none"}, "notes_on_the_results": {"notes": ["Charges from +2 to −4 were calculated, in a supercell of 60 atoms whose images lie 10.6 Å apart. There, at one mean-value k-point, away from Γ, VASP relaxed 19 defect structures with PBEsol, and then, with r²SCAN, the best at each charge that the defect held. A relaxation stops, often at its first step in the second functional, once it is predicted to gain under 4 meV more in the first or 8 meV in the second, and that gain is counted. One that runs out of steps may have up to 50 meV left. The size correction (after Kumagai and Oba) uses a static permittivity of 11 to 25 by axis. Of three sites it is on the one that is lowest at a charge of +2, by 0.64 and 0.93 eV in PBEsol. Its other charges were started only there, and on another site its levels may differ. Of the nine sites that O has, only three were calculated.", "VASP then ran HSE06 on seven of the defect's structures and on the perfect cell, with the atoms held. Those are the states that were stable in r²SCAN or might become so, and the hybrid hasn't tested any other charge. The valence-band top is the perfect cell's highest level, moved by r²SCAN's step from its k-point to the true top, and the gap of 3.6 eV is HSE06's by our DFT code. These values leave out spin–orbit coupling, which narrows the ground state's gap by 0.13 eV.", "The study in r²SCAN has these doubts. The closed shell at a charge of 0 came out unstable beside a stable open one, from whose structure it wasn't started. So a lower form or spin of it may have been missed, and its energy and levels aren't settled. A charge more negative than −2 would be unusual for this defect, and isn't counted. Whether a charge more negative than −2 is stable isn't known, since that turns on an energy that this method can't give. The hybrid ran only on its structures, so a level beside a charge of 0 and −3 isn't settled here either.", "As the Fermi level rises through the gap, the defect's charge seems to go from +2 to −2, then −3. (+2/−2) isn't settled, and came out 2.68 eV above the valence-band top and 0.93 eV below the conduction-band bottom. It takes more than one electron at once (negative U), and there the charge +1 lies 0.00 eV higher, 0 lies 0.18 eV higher and −1 lies 0.05 eV higher. (−2/−3) isn't settled, and came out 2.69 eV above the valence-band top and 0.91 eV below the conduction-band bottom.", "Counting from the valence-band top, the study from r²SCAN's energies, in the same gap, has (+2/+1) at 2.55 eV; (+1/−2) at 2.61 eV; (−2/−3) at 2.64 eV. Not all of that study's levels are settled.", "At a charge of +2, its 2 nearest La (at first 2.30 to 2.41 Å away) move about 0.25 Å outwards, and its nearest Bi (at first 2.31 Å away) moves about 0.2 Å outwards. At a charge of −2, one Bi atom nearby moves 1.5 Å towards the site, and then has 1 O at 2.27 Å. At a charge of −3, with one unpaired electron and 68% of the atoms' spin on one Bi, one Bi atom nearby moves 2.2 Å, and then has 1 Bi at 3.12 Å, 2 O at 3.33 to 3.56 Å and 4 La at 3.39 to 4.05 Å.", "Much of the conduction-band bottom lies on La, whose 4f levels r²SCAN misplaces, so the defect's levels are less sure than usual. At a charge of −3 the defect has more electrons than its kind usually holds. The extra electrons may be trapped on the host's atoms beside it, and no run shows whether they would be lower if trapped far away.", "The remaining notes are on the crystal's structure and ground state.", "The crystal's relaxation moved far from the starting structure.", "Without spin–orbit coupling, a wide gap in r²SCAN of an oxide of Bi is typically within about 10% of the measured edge of absorption."]}, "run_times": {"this_property": ["Our DFT code, r²SCAN single point (15 atoms, 36 k-points): 20 s on 4 vCPUs (Intel Xeon 6975P-C).", "Our DFT code, HSE06 single point with band energies (15 atoms, 36 k-points, bands at 3 k-points): 2.9 min on 16 vCPUs (AMD EPYC).", "Our DFT code, r²SCAN single point with band energies (15 atoms, 75 k-points, bands at 4 k-points): 68 s on 4 vCPUs (Intel Xeon Platinum 8124M).", "Our DFT code, r²SCAN DFPT Γ-point phonons, permittivity and Born charges with their ground state (15 atoms, 36 k-points, further k-points of its own for the field's response): 65 s on 16 vCPUs (AMD EPYC).", "pydefect, finite-size charge corrections, 28 runs: 2 to 4 s each on 4 vCPUs, summing to 81 s.", "Its runs, timed or not, include those on the perfect crystal, and the semilocal search for the defect's structures."]}}